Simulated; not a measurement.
{"formula": "BaSnS2", "space_group": "P2_1/c", "property": "formation and cohesive energy", "units": {"formation energy": "eV per atom", "cohesive energy": "eV per atom"}, "notes": ["The measured volume is a single paper's, mostly at room temperature, and other papers' can differ from it by 1 or 2%.", "These energies are for 0 K, without zero-point motion, and without spin–orbit coupling unless their method names it.", "The starting structure is a measured one from the Crystallography Open Database, with 16 atoms in the primitive cell.", "A method without structure_from relaxed the crystal itself. Its time sums all of its runs on this crystal, with any search of magnetic orders. A method with structure_from starts from that ground state, whose runs its time leaves out, and so does one with relaxed_again_from, which then relaxes the crystal by its own method. Runs on elements and free atoms, which many crystals share, are mostly left out too. Machines differ, so like runs' times can differ severalfold. K-points are counted before symmetry."], "calculated": {"the local density approximation": [{"method": "LDA", "program": "our DFT code", "notes": ["Its PAW files were made for PBE, and in tests two programs' LDA formation energies typically differed by 0.01 eV per atom, and by 0.02 in oxides."], "values": {"formation energy": -1.371}, "volume_above_measured_percent": -5.9, "vCPU_hours": 0.11, "longest_run": "Our DFT code, LDA relaxation (16 atoms, 24 k-points, 7 steps): 16 s on 4 vCPUs (AMD EPYC)"}], "GGAs": [{"method": "BLYP", "program": "our DFT code", "caution": "Some of these results are doubtful; see the notes after them.", "values": {"formation energy": -1.394}, "volume_above_measured_percent": 17.8, "vCPU_hours": 0.14, "longest_run": "Our DFT code, BLYP relaxation (16 atoms, 18 k-points, 7 steps): 17 s on 4 vCPUs (AMD EPYC)", "notes_on_the_results": {"notes": ["Its relaxation moved far from the starting structure, so its bonding may differ from the real crystal's."]}}, {"method": "PBE", "program": "VASP 6.6.1", "values": {"formation energy": -1.323}, "volume_above_measured_percent": 6.4}, {"method": "PBE", "program": "our DFT code", "values": {"formation energy": -1.329}, "volume_above_measured_percent": 6.5, "vCPU_hours": 0.13, "longest_run": "Our DFT code, PBE single point (16 atoms, 84 k-points): 16 s on 4 vCPUs (AMD EPYC)"}, {"method": "PBEsol", "program": "our DFT code", "values": {"formation energy": -1.342}, "volume_above_measured_percent": -1.8, "vCPU_hours": 0.14, "longest_run": "Our DFT code, PBEsol single point (16 atoms, 84 k-points): 16 s on 4 vCPUs (AMD EPYC)"}, {"method": "PBEsol", "program": "VASP 6.6.1", "values": {"formation energy": -1.337}, "volume_above_measured_percent": -1.8}, {"method": "revPBE", "program": "our DFT code", "values": {"formation energy": -1.281}, "volume_above_measured_percent": 12.5, "vCPU_hours": 0.2, "longest_run": "Our DFT code, revPBE single point (16 atoms, 72 k-points): 18 s on 4 vCPUs (AMD EPYC)"}, {"method": "RPBE", "program": "our DFT code", "caution": "Some of these results are doubtful; see the notes after them.", "values": {"formation energy": -1.278}, "volume_above_measured_percent": 14.8, "vCPU_hours": 0.18, "longest_run": "Our DFT code, RPBE single point (16 atoms, 72 k-points): 18 s on 4 vCPUs (AMD EPYC)", "notes_on_the_results": {"notes": ["Its relaxation moved far from the starting structure, so its bonding may differ from the real crystal's."]}}], "GGAs with dispersion forces": [{"method": "BEEF-vdW", "program": "VASP 6.6.1", "values": {"formation energy": -1.403}, "volume_above_measured_percent": 8.6}, {"method": "optB86b-vdW", "program": "VASP 6.6.1", "values": {"formation energy": -1.422}, "volume_above_measured_percent": 0.3}, {"method": "optB88-vdW", "program": "VASP 6.6.1", "values": {"formation energy": -1.466}, "volume_above_measured_percent": 2.8}, {"method": "PBE+D3", "program": "our DFT code", "values": {"formation energy": -1.391}, "volume_above_measured_percent": -0.6, "vCPU_hours": 0.18, "longest_run": "Our DFT code, PBE+D3 single point with band energies (16 atoms, 20 k-points, bands at 55 k-points): 16 s on 16 vCPUs (Intel Xeon)"}, {"method": "rev-vdW-DF2", "program": "VASP 6.6.1", "values": {"formation energy": -1.419}, "volume_above_measured_percent": 1.1}, {"method": "revPBE+D3", "program": "our DFT code", "values": {"formation energy": -1.406}, "volume_above_measured_percent": -2.1, "vCPU_hours": 0.13, "longest_run": "Our DFT code, revPBE+D3 single point (16 atoms, 84 k-points): 16 s on 4 vCPUs (AMD EPYC)"}, {"method": "rVV10", "program": "VASP 6.6.1", "values": {"formation energy": -1.421}, "volume_above_measured_percent": 4.6}, {"method": "vdW-DF-cx", "program": "VASP 6.6.1", "values": {"formation energy": -1.402}, "volume_above_measured_percent": -1.8}, {"method": "vdW-DF2", "program": "VASP 6.6.1", "caution": "Some of these results are doubtful; see the notes after them.", "values": {"formation energy": -1.509}, "volume_above_measured_percent": 15.4, "notes_on_the_results": {"notes": ["Its relaxation moved far from the starting structure, so its bonding may differ from the real crystal's."]}}, {"method": "vdW-DF3-opt2", "program": "VASP 6.6.1", "values": {"formation energy": -1.418}, "volume_above_measured_percent": 0.2}], "meta-GGAs": [{"method": "MS2", "program": "VASP 6.6.1", "values": {"formation energy": -1.415}, "volume_above_measured_percent": 2.0}, {"method": "r²SCAN", "program": "our DFT code", "values": {"formation energy": -1.506, "cohesive energy": 4.31}, "volume_above_measured_percent": 3.8, "vCPU_hours": 0.2, "longest_run": "Our DFT code, r²SCAN single point (16 atoms, 18 k-points, spin-polarised): 15 s on 4 vCPUs (AMD EPYC)"}, {"method": "r²SCAN", "program": "VASP 6.6.1", "values": {"formation energy": -1.51, "cohesive energy": 4.29}, "volume_above_measured_percent": 3.8}, {"method": "r²SCAN", "program": "ABINIT 10.8.3", "values": {"formation energy": -1.493}, "volume_above_measured_percent": 4.7}, {"method": "r²SCAN+D3", "program": "our DFT code", "values": {"formation energy": -1.534}, "volume_above_measured_percent": 1.0, "vCPU_hours": 0.18, "longest_run": "Our DFT code, r²SCAN+D3 single point (16 atoms, 18 k-points, spin-polarised): 14 s on 4 vCPUs (AMD EPYC)"}, {"method": "r²SCAN+D4", "program": "our DFT code", "values": {"formation energy": -1.519}, "volume_above_measured_percent": 1.9, "vCPU_hours": 0.2, "longest_run": "Our DFT code, r²SCAN+D4 single point (16 atoms, 18 k-points, spin-polarised): 15 s on 4 vCPUs (AMD EPYC)"}, {"method": "r²SCAN+rVV10", "program": "our DFT code", "values": {"formation energy": -1.531, "cohesive energy": 4.49}, "volume_above_measured_percent": 0.8, "vCPU_hours": 0.26, "longest_run": "Our DFT code, r²SCAN+rVV10 single point (16 atoms, 18 k-points, spin-polarised): 14 s on 4 vCPUs (AMD EPYC)"}, {"method": "SCAN", "program": "VASP 6.6.1", "values": {"formation energy": -1.496}, "volume_above_measured_percent": 3.1}, {"method": "r²SCAN+rVV10, corrected for spin–orbit coupling", "program": "our DFT code", "structure_from": "r²SCAN+rVV10", "spin_orbit_shift_from": {"formation energy": "r²SCAN+rVV10+SOC in our DFT code"}, "values": {"formation energy": -1.527}, "vCPU_hours": 0.071, "longest_run": "Our DFT code, r²SCAN+rVV10+SOC single point with band energies (16 atoms, 16 k-points, bands at 14 k-points): 16 s on 16 vCPUs (AMD EPYC)"}, {"method": "r²SCAN, corrected for spin–orbit coupling", "program": "our DFT code", "structure_from": "r²SCAN", "spin_orbit_shift_from": {"formation energy": "r²SCAN+SOC in our DFT code"}, "values": {"formation energy": -1.502}, "vCPU_hours": 0.067, "longest_run": "Our DFT code, r²SCAN+SOC single point with band energies (16 atoms, 16 k-points, bands at 13 k-points): 15 s on 16 vCPUs (Intel Xeon)"}], "hybrid functionals": [{"method": "B3LYP", "program": "our DFT code", "values": {"formation energy": -1.494}, "volume_above_measured_percent": 13.4, "vCPU_hours": 0.89, "longest_run": "Our DFT code, B3LYP relaxation (16 atoms, 12 k-points, 7 steps): 42 s on 16 vCPUs (AMD EPYC)"}, {"method": "HSE06", "program": "our DFT code", "values": {"formation energy": -1.423}, "volume_above_measured_percent": 3.7, "vCPU_hours": 0.73, "longest_run": "Our DFT code, HSE06 relaxation (16 atoms, 12 k-points, 5 steps): 35 s on 16 vCPUs (AMD EPYC)"}, {"method": "HSE06", "program": "VASP 6.6.1", "values": {"formation energy": -1.415}, "volume_above_measured_percent": 3.8}, {"method": "HSE06+D3", "program": "our DFT code", "values": {"formation energy": -1.532}, "volume_above_measured_percent": -4.1, "vCPU_hours": 0.83, "longest_run": "Our DFT code, HSE06+D3 relaxation (16 atoms, 12 k-points, 7 steps): 44 s on 16 vCPUs (AMD EPYC)"}, {"method": "HSEsol", "program": "our DFT code", "values": {"formation energy": -1.447}, "volume_above_measured_percent": -1.1, "vCPU_hours": 3.4, "longest_run": "Our DFT code, HSEsol relaxation (16 atoms, 12 k-points, 5 steps): 8.7 min on 16 vCPUs (Intel Xeon)"}, {"method": "PBE0", "program": "our DFT code", "values": {"formation energy": -1.443}, "volume_above_measured_percent": 3.5, "vCPU_hours": 0.81, "longest_run": "Our DFT code, PBE0 relaxation (16 atoms, 12 k-points, 6 steps): 72 s on 16 vCPUs (AMD EPYC)"}, {"method": "r²SCAN0", "program": "our DFT code", "values": {"formation energy": -1.552}, "volume_above_measured_percent": 2.9, "vCPU_hours": 0.8, "longest_run": "Our DFT code, r²SCAN0 relaxation (16 atoms, 12 k-points, 6 steps): 71 s on 16 vCPUs (Intel Xeon)"}, {"method": "r²SCANh", "program": "our DFT code", "values": {"formation energy": -1.526}, "volume_above_measured_percent": 3.5, "vCPU_hours": 0.66, "longest_run": "Our DFT code, r²SCANh relaxation (16 atoms, 12 k-points, 5 steps): 32 s on 16 vCPUs (AMD EPYC)"}, {"method": "HSE06, corrected for spin–orbit coupling", "program": "our DFT code", "structure_from": "HSE06", "spin_orbit_shift_from": {"formation energy": "r²SCAN+SOC in our DFT code"}, "values": {"formation energy": -1.419}, "vCPU_hours": 0.56, "longest_run": "Our DFT code, HSE06+SOC single point with band energies (16 atoms, 8 k-points, bands at 1 k-point): 57 s on 32 vCPUs (AMD EPYC)"}]}, "without_a_value": [{"methods": ["AM05 in VASP"], "why": "It ran, and gave no value of this that we count. Its report says: Elemental S couldn't be calculated in AM05, so there is no formation energy."}, {"methods": ["revTPSS in VASP"], "why": "Our set-up doesn't run it."}, {"methods": ["r²SCAN-L in VASP"], "why": "Our set-up doesn't run it."}, {"methods": ["OFR2 in VASP"], "why": "Our set-up doesn't run it."}]}